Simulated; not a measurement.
{"formula": "NaLaSiO4", "space_group": "Pnma", "property": "refractive index and optical absorption", "method": {"name": "r²SCAN by independent particles, moved to HSE06's gap, without excitons, local fields, phonons or spin–orbit coupling", "program": "dft", "known_error": "In our tests on 54 crystals with direct gaps over 1.2 eV, it missed the refractive index measured below the gap by 3% on average, while Abbe numbers were about a quarter too high, and absorption near the edge was often only half the measured."}, "notes": ["r²SCAN misplaces the f levels of La, so the transitions from or to them are unreliable.", "The onsets share the error of HSE06's gap. In our tests on 19 crystals other than halides to which it gave over 6 eV, HSE06 missed the measured gap, mostly an edge of absorption, by 0.65 eV on average, and was usually too narrow.", "The remaining notes are on the crystal's structure and ground state.", "The gap in r²SCAN is typically 20 to 30% too narrow, by our tests."], "values": {"refractive_index_at_long_wavelengths": 1.75, "electronic_permittivity": 3.08, "refractive_index_at_589_nm": 1.78, "refractive_index_at_589_nm_by_polarisation": {"along a": 1.79, "along b": 1.75, "along c": 1.78}, "birefringence_at_long_wavelengths": 0.038, "birefringence_at_589_nm": 0.039, "abbe_number": 52, "onset_of_direct_absorption_at_1_per_μm_eV": 6.41, "onset_above_band_gap_eV": 0.35, "onset_of_direct_absorption_at_10_per_μm_eV": 6.72, "direct_absorption_at_589_nm_per_μm": 0, "efficiency_of_an_ideal_solar_cell_0.5_μm_thick_by_direct_absorption_percent": 0.0}, "measured": ["Measured on NaLaSiO4 (hexagonal): refractive index 1.867 (at 589 nm, in the basal plane).", "Measured on NaLaSiO4 (hexagonal): refractive index 1.84 (at 589 nm, along c)."], "structure": {"cell": {"a": 7.084, "b": 5.466, "c": 9.631}, "sites": [["Na", "4c", 0.1631, 0.25, 0.0559], ["La", "4c", 0.5015, 0.25, 0.8061], ["Si", "4c", 0.227, 0.25, 0.4161], ["O", "4c", -0.0029, 0.25, 0.4307], ["O", "4c", 0.3191, 0.25, 0.5723], ["O", "8d", 0.2081, 0.5043, 0.8347]], "relaxed_in": "r²SCAN", "starting_structure": "a calculated one from the Materials Project"}, "ground_state": {"method": "r²SCAN", "program": "dft", "energy_above_hull_meV_per_atom": 7, "magnetic_order": "none"}, "notes_on_the_results": {"notes": ["Every transition is moved up by 1.01 eV, which makes the least direct gap 6.06 eV, as in HSE06. That is also its band gap.", "The transition across r²SCAN's least direct gap, at Γ, is forbidden or nearly so: its Kane energy 2|p|²/m is under 0.01 eV. The first transition at that point whose mean Kane energy is 1 eV or more lies 0.78 eV higher.", "Direct absorption that is under 1 per μm, but can still matter in a thick piece, begins at the least direct gap of 6.06 eV.", "Some polarisation reaches 1 per μm at 6.24 eV, and at 6.53 eV all of them do, a spread of 0.30 eV. By axis, it is first reached at 6.53 eV along a, 6.24 eV along b and 6.49 eV along c.", "Up to 13 eV, the mean ε₂, smoothed by 0.1 eV, has a peak of 4.2 at 10.1 eV.", "The remaining notes are on the crystal's structure and ground state.", "The crystal lies 7 meV per atom above another structure of this formula, one from the Materials Project in space group Pna2_1."]}, "run_times": {"this_property": ["HSE06 single point with band energies (28 atoms, 18 k-points, bands at 8 k-points): 25 s on 16 vCPUs (AMD EPYC).", "r²SCAN single point with independent-particle optics, 2 runs (28 atoms, 48 k-points): 16 s (1 k-point for the optics, 100 empty bands) and 14 min (130 empty bands, k·p interpolation between the k-points) on 4 vCPUs.", "Together these used 65 vCPU-minutes."]}}